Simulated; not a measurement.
{"formula": "Ru2TiSn", "space_group": "Fm-3m", "property": "point defect", "of": {"defect": "In on Sn's site"}, "method": {"name": "r²SCAN supercell at one k-point, searched from several starting structures in PBEsol, corrected for its size, and set against HSE06's band edges", "program": "VASP 6.6.1, with our DFT code for the band edges and the permittivity, and pydefect 0.10.1 for the correction", "known_error": "Twenty-four acceptors' levels were 0.26 eV from measured ones on average, and mostly too deep; formation energies were 0.5 eV off for Schottky and Frenkel pairs, nearly all in halides, and a like calculation of neutral oxygen vacancies was 0.8 eV off."}, "notes": ["Charges from +1 to −1 were calculated, in a supercell of 52 atoms whose images lie 9.9 Å apart. There, at one mean-value k-point, away from Γ, VASP relaxed eight defect structures with PBEsol, and then, with r²SCAN, the best at each charge that the defect held. A relaxation stops, often at its first step in the second functional, once it is predicted to gain under 4 meV more in the first or 8 meV in the second, and that gain is counted. One that runs out of steps may have up to 50 meV left. The size correction (after Kumagai and Oba) uses a static permittivity of 58, from our DFT code's perturbation theory with r²SCAN. That functional gives this crystal a direct gap of only 0.23 eV, so the permittivity is a rough one, from a coarse k-mesh that avoids the points of high symmetry.", "This method can miss carriers that trap themselves on low-spin Co in its oxides, so it may miss one on Ru here, and a shallow level may in truth be deep.", "Only the nearest neighbours are listed, so longer bonds may be left out.", "The remaining notes are on the crystal's structure and ground state.", "In an intermetallic compound, boride, carbide or silicide of a transition metal, the gap in r²SCAN can be too wide as well as too narrow."], "caution": "Some of these results are doubtful; see the notes after them.", "structure": {"cell": {"a": 6.252}, "sites": [["Ru", "8c", 0.25, 0.25, 0.25], ["Ti", "4a", 0, 0, 0], ["Sn", "4b", 0.5, 0.5, 0.5]], "relaxed_in": "r²SCAN", "starting_structure": "a calculated one from the Materials Cloud three-dimensional crystals database, as copied in the data set Massive Atomic Diversity"}, "values": {"host_band_gap_eV": 0.67, "stable_charges": [0, -1], "transition_levels": [{"charges": "0/-1", "above_valence_band_eV": 0.0, "below_conduction_band_eV": 0.67, "kind": "shallow acceptor"}], "formation_energy_with_fermi_level_at_valence_band_top_eV": {"0": -0.39, "-1": -0.39}, "formation_energy_with_fermi_level_in_mid_gap_eV": -0.73, "growth_for_these_energies": {"favours_the_defect": "most", "chemical_potentials_from_elements_at_0_K_eV": {"In": -0.32, "Sn": -0.94}, "in_equilibrium_with": ["elemental Ru", "solid Ti₅Ru₆Sn (structure by analogy)", "solid RuIn₃ from the Materials Project"]}}, "ground_state": {"method": "r²SCAN", "program": "our DFT code", "energy_above_hull_meV_per_atom": 0, "magnetic_order": "none"}, "notes_on_the_results": {"notes": ["Its formation energy is below zero at every Fermi level, so either the crystal takes up this defect in bulk, or a competing phase that would limit it isn't listed.", "Aligned by the mean electrostatic potential, HSE06's valence-band top lies 0.22 eV below r²SCAN's, and its conduction-band bottom 0.29 eV above r²SCAN's, whose gap is 0.16 eV with the supercell's settings. These values leave out spin–orbit coupling, which hardly changes the ground state's gap. Unless it is said below, a deep level stays put while those edges move, so its depth changes by that edge's shift.", "The level (0/−1) is shallow: no deeper state of its hole was found by a search that began in PBEsol, and a hydrogen-like model with a calculated band mass of 0.27 free-electron masses binds it by under 0.01 eV.", "At a charge of −1, it has 8 Ru at 2.72 Å and 6 Ti at 3.11 Å, where Sn had 8 Ru at 2.71 Å and 6 Ti at 3.13 Å."]}, "run_times": {"this_property": ["Our DFT code, r²SCAN single point (4 atoms, 5×5×5 k-mesh): 4 s on 4 vCPUs (Intel Xeon Platinum 8259CL).", "Our DFT code, HSE06 single point (4 atoms, 6×6×6 k-mesh): 9 s on 16 vCPUs (AMD EPYC).", "Our DFT code, HSE06 single point with band energies (4 atoms, 6×6×6 k-mesh, bands at 2 k-points): 22 s on 16 vCPUs (AMD EPYC).", "Our DFT code, r²SCAN single point with band energies (4 atoms, 7×7×7 k-mesh, bands at 4 k-points): 4 s on 4 vCPUs (AMD EPYC).", "Our DFT code, r²SCAN DFPT permittivity and Born charges with their ground state (4 atoms, 5×5×5 k-mesh): 42 s on 4 vCPUs (AMD EPYC).", "Our DFT code, r²SCAN DFPT Γ-point phonons with their ground state (4 atoms, 5×5×5 k-mesh): 69 s on 4 vCPUs (AMD EPYC).", "pydefect, finite-size charge corrections, 7 runs: 2 to 3 s each on 4 vCPUs (AMD EPYC), summing to 16 s.", "Its runs, timed or not, include those on the perfect crystal, and any on an element, but not those behind its hull of competing phases."]}}